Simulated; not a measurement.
{"formula": "Ba2NiRhSn4", "space_group": "Amm2", "property": "Bader charges", "method": {"name": "r²SCAN, with Bader's analysis of the density", "program": "our DFT code", "known_error": "In our tests on over 100 crystals, our DFT code's and VASP's mean charges of an element differed by 0.01 e in the median, and by about 0.3 e at most, in perchlorates, where our DFT code's match a calculation with all the electrons."}, "notes": ["Sites are numbered by element in the order of the structure's list, and are given only where an element's atoms differ by 0.05 e or more.", "A Bader charge is not an oxidation state: in a salt it's usually smaller, and in an alloy it also counts how the atoms share the space.", "Our own script averages the atoms' charges, and gives any maximum of the density on a bond between two like atoms of a non-metal or metalloid to those atoms.", "Electrons between the atoms, as in an electride, count as an atom's unless the density has a maximum there.", "The values leave out spin–orbit coupling."], "values": {"mean_charges_e": {"Ba": 1.21, "Ni": -0.57, "Rh": -1.02, "Sn": -0.21}, "charges_of_unlike_sites_e": {"Sn1": -0.26, "Sn2": -0.16}, "mean_basin_volumes_Å3": {"Ba": 28.3, "Ni": 17.7, "Rh": 23.1, "Sn": 28.5}}, "structure": {"cell": {"a": 7.61, "b": 4.336, "c": 12.818}, "sites": [["Ba", "2a", 0, 0, 0], ["Ba", "2b", 0.5, 0, 0.1013], ["Ni", "2a", 0, 0, 0.2705], ["Rh", "2b", 0.5, 0, 0.8313], ["Sn", "4c", 0.1933, 0, 0.719], ["Sn", "4c", 0.2988, 0, 0.3801]], "relaxed_in": "r²SCAN", "starting_structure": "a calculated one from the Open Quantum Materials Database"}, "ground_state": {"method": "r²SCAN", "program": "our DFT code", "energy_above_hull_meV_per_atom": 16, "magnetic_order": "none"}, "run_times": {"this_property": ["Our DFT code, r²SCAN single point with Bader charges (8 atoms, 432 k-points): 63 s on 4 vCPUs (AMD EPYC)."]}}